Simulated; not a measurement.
{"formula": "CoNiCuGe", "space_group": "F-43m", "property": "magnetic ground state among collinear orders", "method": {"name": "r²SCAN", "program": "dft", "known_error": "On metals of V to Ni other than oxides and halides in our tests, it told rightly whether a magnet has a net moment or is an antiferromagnet in 82 of 96, made strong magnets' net moments 14% too large on average, and gave moments to 13 of 22 that have no magnetic order. Its competing phases and elements may have used any of our builds. Put on one zero, their energies agreed within 0.13 meV per atom in nine of ten, but about one magnetic run in fifty ended in another state."}, "notes": ["The moments are spins alone, and a site's is that within a sphere whose radius is about 0.4 of its atom's shortest bond.", "r²SCAN puts the magnetic metals Cr, Fe and Co too low in energy beside many of their compounds, so one that has been made can seem unstable, most of all where that element is among its competing phases.", "Plain r²SCAN's moments in the antiferromagnetic metals that we tested were about right where the measured ones are large, but 1 to 2 μB too high where those are about 2 μB or less. Plain r²SCAN also gives moments, small or large, to many metals that have no magnetic order."], "caution": "Some of these results are doubtful; see the notes after them.", "values": {"magnetic_order": "antiferromagnetic", "kind_of_order_is_decided_in_this_method": true, "net_moment_μB_per_formula_unit": 0.0, "site_moments_μB": {"Co": [1.41, -1.41]}, "list_of_orders": [{"order": "the ground state's order (spins opposed in 2/3 of the Co–Co pairs at 4.02 Å and none at 5.68 Å)", "energy_meV_per_magnetic_atom": -70}, {"order": "spins opposed in 2/3 of the Co–Co pairs at 4.02 Å and 1/3 at 5.68 Å", "energy_meV_per_magnetic_atom": -42}, {"order": "parallel spins", "energy_meV_per_magnetic_atom": 0}, {"order": "spins opposed in half of the Co–Co pairs at 4.02 Å and all at 5.68 Å", "energy_meV_per_magnetic_atom": 84}]}, "structure": {"cell": {"a": 5.679}, "sites": [["Co", "4a", 0, 0, 0], ["Ni", "4b", 0.5, 0.5, 0.5], ["Cu", "4c", 0.25, 0.25, 0.25], ["Ge", "4d", 0.75, 0.75, 0.75]], "relaxed_in": "r²SCAN", "starting_structure": "a calculated one from the Open Quantum Materials Database"}, "ground_state": {"method": "r²SCAN", "program": "dft", "energy_above_hull_meV_per_atom": 50}, "notes_on_the_results": {"notes": ["By their coarse meshes of k-points, the list's energies can be several meV off.", "Spins are opposed in 2/3 of the Co–Co pairs at 4.02 Å and in none at 5.68 Å. The spins form alternating (100) layers, 2.8 Å apart.", "This is the lowest state found from five collinear starts. The list's distances and energies, per Co, are from rougher runs with fewer k-points, on the structure relaxed from parallel spins. With the full k-points, and relaxed only where that promised a gain, this state lies 71 meV per Co below parallel spins. Relaxing this order promised next to no gain, so its structure is the one to which the parallel start relaxed. The list leaves out the state without moments, which lies at +175."]}}